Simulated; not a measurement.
{"formula": "C8H20F4O4Te", "space_group": "P2_1", "property": "refractive index and optical absorption", "method": {"name": "r²SCAN+rVV10 by independent particles, moved to HSE06's gap, without excitons, local fields, phonons or spin–orbit coupling", "program": "dft", "known_error": "In our tests on three crystals of molecules or rare-gas atoms the refractive index was 6 to 9% too high, partly because their relaxed cells are denser than the measured ones."}, "notes": ["If p, d or f levels of Te form a band edge, spin–orbit coupling mixes them, which can brighten a weak or forbidden transition, though not one that parity forbids.", "The onsets rest on HSE06's gap, which is too narrow in such crystals, and leave out excitons, which lower a real edge and so take back much of that error, or reverse it. In our two tests, that gap lay 0.3 and 0.4 eV above the measured edge of absorption.", "Coordinates of k are in the reciprocal axes of the conventional cell.", "The remaining notes are on the crystal's structure and ground state.", "In a crystal of molecules, the gap in r²SCAN+rVV10 was typically 35 to 45% narrower than by G₀W₀ in our tests.", "With spin–orbit coupling a gap in r²SCAN+rVV10 is usually too narrow, so it needn't be nearer the real one than the gap without."], "caution": "Some of these results are doubtful; see the notes after them.", "structure": {"cell": {"a": 7.398, "b": 12.133, "c": 7.892, "beta": 110.62}, "sites": [["C", "2a", -0.002, 0, 0.457], ["C", "2a", 0.1988, 0.0982, 0.7138], ["C", "2a", 0.2262, 0.1177, 0.909], ["C", "2a", 0.2738, 0.4624, 0.0211], ["C", "2a", 0.3079, 0.0233, 0.189], ["C", "2a", 0.271, 0.7209, 0.4012], ["C", "2a", 0.3423, 0.4015, 0.3199], ["C", "2a", 0.4309, 0.3084, 0.4463], ["H", "2a", -0.0391, 0.0777, 0.3829], ["H", "2a", 0.1266, 0.4453, 0.5833], ["H", "2a", 0.0914, 0.1469, 0.9223], ["H", "2a", 0.1171, 0.4573, 0.9877], ["H", "2a", 0.1597, 0.1752, 0.6367], ["H", "2a", 0.1163, 0.9592, 0.4287], ["H", "2a", 0.117, 0.7358, 0.3622], ["H", "2a", 0.1869, 0.0676, 0.2072], ["H", "2a", 0.1888, 0.4079, 0.2991], ["H", "2a", 0.324, 0.5452, 0.0712], ["H", "2a", 0.3121, 0.7206, 0.281], ["H", "2a", 0.3391, 0.1792, 0.9672], ["H", "2a", 0.3111, 0.4458, 0.9021], ["H", "2a", 0.3332, 0.0674, 0.7002], ["H", "2a", 0.4425, 0.0673, 0.2604], ["H", "2a", 0.3667, 0.2298, 0.3859], ["H", "2a", 0.3057, 0.6415, 0.4712], ["H", "2a", 0.3153, 0.9399, 0.2416], ["H", "2a", 0.4053, 0.3193, 0.5741], ["H", "2a", 0.4126, 0.4798, 0.3772], ["O", "2a", 0.049, 0.0189, 0.6463], ["O", "2a", 0.2797, 0.0151, 1.0021], ["O", "2a", 0.3677, 0.3809, 0.1524], ["O", "2a", 0.3666, 0.8084, 0.5193], ["Te", "2a", 0.2587, 0.8257, 0.8298], ["F", "2a", 0.0279, 0.7772, 0.6257], ["F", "2a", 0.085, 0.7986, 0.953], ["F", "2a", 0.3241, 0.6754, 0.8197], ["F", "2a", 0.4436, 0.8062, 0.0779]], "relaxed_in": "r²SCAN+rVV10", "starting_structure": "a measured one from the Crystallography Open Database"}, "values": {"refractive_index_at_long_wavelengths": 1.55, "electronic_permittivity": 2.4, "refractive_index_at_589_nm": 1.56, "refractive_index_at_589_nm_by_polarisation": {"along b": 1.55, "at 8° from a": 1.56, "nearly perpendicular to the ab plane": 1.58}, "birefringence_at_long_wavelengths": 0.023, "birefringence_at_589_nm": 0.023, "abbe_number": 55, "onset_of_direct_absorption_at_1_per_μm_eV": 5.88, "onset_above_band_gap_eV": 0.01, "onset_of_direct_absorption_at_10_per_μm_eV": 5.94, "direct_absorption_at_589_nm_per_μm": 0, "efficiency_of_an_ideal_solar_cell_0.5_μm_thick_by_direct_absorption_percent": 0.0}, "ground_state": {"method": "r²SCAN+rVV10", "program": "dft", "energy_above_hull_meV_per_atom": 208, "magnetic_order": "none"}, "notes_on_the_results": {"notes": ["Every transition is moved up by 1.13 eV, which makes the least direct gap 5.87 eV, as in HSE06. That is also its band gap.", "The transition across r²SCAN+rVV10's least direct gap, at the zone-boundary point k = (0, 0, 0.5), is weak: its Kane energy 2|p|²/m is 0.09 eV, as a mean over polarisations. The first transition at that point whose mean Kane energy is 1 eV or more lies 1.28 eV higher. But absorption is strong just above that gap, so the transition across the least direct gap doesn't describe the edge.", "The polarisations' onsets lie close together: their spread, from where one reaches 1 per μm to where all do, is 0.06 eV.", "Up to 13 eV, the mean ε₂, smoothed by 0.1 eV, has 6 peaks, of which the lowest in energy and the most prominent are 0.79 at 6.2 eV, 1.7 at 7.2 eV, 1.6 at 8.5 eV and 1.4 at 9.3 eV.", "Spin–orbit coupling, which is left out, narrows the least direct gap by 0.11 eV, and may move the onsets by as much.", "The remaining notes are on the crystal's structure and ground state.", "The crystal's relaxation moved far from the starting structure.", "Its volume ends 8% smaller than in the measured structure from which it began. The calculation leaves out thermal and zero-point expansion."]}, "run_times": {"this_property": ["HSE06 single point with band energies (74 atoms, 12 k-points, bands at 7 k-points): 53 s on 32 vCPUs (Intel Xeon).", "r²SCAN+rVV10 single point with independent-particle optics (74 atoms, 32 k-points, 288 bands, k·p interpolation between the k-points): 49 s on 16 vCPUs (AMD EPYC).", "r²SCAN+rVV10 single point with independent-particle optics (74 atoms, 32 k-points, 1 k-point for the optics, 116 empty bands): 29 s on 16 vCPUs (AMD EPYC).", "Together these used 49 vCPU-minutes."]}}